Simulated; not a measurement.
{"formula": "GeSi", "space_group": "P2_1", "property": "effective masses", "method": {"name": "r²SCAN without spin–orbit coupling or phonons, as the bare bands' conductivity masses, averaged over each edge's carriers at 300 K", "program": "The DFT code and BoltzTraP2 26.3.1", "known_error": "In our tests against HSE06 with spin–orbit coupling, r²SCAN's mean masses were 8% off for the electrons of 12 semiconductors and 13% off for the holes of nine, which were mostly too light."}, "notes": ["A carrier's mass is the harmonic mean over directions.", "The distance to the next band is the least at one k-point, among the states within 0.1 eV of the edge.", "Coordinates of k are in the reciprocal axes of the conventional cell."], "structure": {"cell": {"a": 11.099, "b": 5.55, "c": 11.099, "beta": 90}, "sites": [["Ge", "2a", 0.0009, 0, 0.3764], ["Ge", "2a", 0.123, 0.2595, 0.9978], ["Ge", "2a", 0.1269, 0.7593, 0.7498], ["Ge", "2a", 0.247, 0.0003, 0.1262], ["Ge", "2a", 0.249, 0.5078, 0.3783], ["Ge", "2a", 0.3731, 0.7491, 0.9979], ["Ge", "2a", 0.3768, 0.2493, 0.2538], ["Ge", "2a", 0.4971, 0.0082, 0.8716], ["Si", "2a", 0.0008, 0.5077, 0.1264], ["Si", "2a", 0.1231, 0.7494, 0.2501], ["Si", "2a", 0.1268, 0.2496, 0.5016], ["Si", "2a", 0.2507, 0.5009, 0.8715], ["Si", "2a", 0.2526, 0.008, 0.6234], ["Si", "2a", 0.373, 0.2592, 0.7459], ["Si", "2a", 0.3769, 0.759, 0.5017], ["Si", "2a", 0.4972, 0.5012, 0.6216]], "relaxed_in": "r²SCAN", "starting_structure": "a calculated one from the Alexandria database"}, "values": {"electron_mass_mₑ": 0.29, "electron_masses_by_direction_mₑ": {"along a": 0.22, "along b": 0.22, "along c": 0.92}, "electron_density_of_states_mass_mₑ": 0.49, "effective_density_of_conduction_states_at_300_K_per_cm3": 8.7e+18, "conduction_bottom_at": "zone-boundary point k = (0, 0, 0.5)", "distance_to_the_next_conduction_band_eV": 0.0, "hole_mass_mₑ": 0.28, "hole_masses_by_direction_mₑ": {"along [10−1]": 0.23, "along b": 0.28, "along [101]": 0.35}, "hole_density_of_states_mass_mₑ": 0.7, "effective_density_of_valence_states_at_300_K_per_cm3": 1.5e+19, "valence_top_at": "Γ", "distance_to_the_next_valence_band_eV": 0.01}, "ground_state": {"method": "r²SCAN", "program": "dft", "energy_above_hull_meV_per_atom": 8, "magnetic_order": "none"}, "notes_on_the_results": {"notes": ["The remaining notes are on the crystal's structure and ground state.", "At its size, the gap in r²SCAN is typically 20 to 40% too narrow, by our tests, and can be under half the real one."]}, "run_times": {"this_property": ["r²SCAN single point with band energies, 6 runs (32 atoms, 40 k-points): from 37 s (bands at 25 k-points) to 3.2 min (bands at 320 k-points) on 16 vCPUs (AMD EPYC), summing to 14 min.", "BoltzTraP2, band interpolation and Boltzmann transport (32 atoms, 10 bands, 679 irreducible k-points): 11 s on 4 vCPUs (AMD EPYC).", "Together these used 3.8 vCPU-hours."]}}